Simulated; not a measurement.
{"material": "amorphous SiO₂/largely crystalline HfO₂ with an oxide layer of 50% Ta and 50% Y", "family": "dipole layers between amorphous silica and largely crystalline hafnia", "design": {"dopant": "Y", "codopant": "Ta", "share": 50}, "added_cations_1e14_per_cm2": {"Ta": 3.63, "Y": 3.63}, "method": "Learned potentials made this structure. NEP89 quenched the two films, and PET-MAD relaxed them, and then, with every mass set to 25 u, melted the middle of the stack at 5000 K, held it at 3200 K for 4.5 ps, cooled it to 1400 K in 9 ps and then to 100 K, and relaxed it. r²SCAN at 500 eV (PAW, Γ point, dipole correction) then relaxed it for up to 12 steps, towards 0.12 eV/Å. Atoms tagged 0 stayed where the potentials put them, and those tagged 2 moved as one body. The undoped stacks' and crystalline oxides' values were calculated beforehand in the DFT code, with the same PAW files. A threshold shift is the vacuum step of a blank, which is the same stack with a layer of HfO₂, less this stack's.", "check_against_measurements": "This method missed its check: for six elements, differences between mean shifts were 0.32 V off, where 0.25 was allowed and predicting no change gives 0.44. That supports a large change's direction, and not its size. The other quantities are unchecked. Measured with Y alone, in other stacks: −0.14 V for 0.1 nm of its oxide, and −0.22 V for 0.7 nm (Zheng et al., IEEE Transactions on Electron Devices, 2022).", "limits": "There is no silicon channel, gate metal or fixed charge, and the layer was put at the interface by hand. The potentials have no explicit long-range electrostatics. PET-MAD's energies favour large dipoles more than r²SCAN's do, so it probably exaggerates differences between layers. The slab's free faces can set its gap. The melt's height is fixed by an assumed volume for each oxide, which the added thickness mostly repeats.", "note": "This is one small glass. Its step scatters from glass to glass by 0.6 to 1.2 V, depending on the layer, so only the mean of many is a prediction. A state's shares are as the DFT code divides it among the atoms, and another division would give other shares.", "zero_of_the_shifts": "The blank only adds HfO₂ to HfO₂, which should shift nothing, yet its vacuum step lies 0.26 ± 0.05 V from that of the stack with no layer, for an unknown cause. So the zero of these shifts is unsure by about that much, and those from the blank were mostly more negative than the measured ones. This layer's mean shift is negative from the blank and positive from the stack with no layer, so the calculation doesn't show which way it moves a threshold.", "threshold_shift_of_all_cells_V": {"mean": -0.255, "standard_error": 0.076, "cells": 125, "mean_from_the_stack_with_no_layer": 0.014}, "r2SCAN": {"vacuum_step_hafnia_less_silica_eV": -0.766, "slab_gap_eV": 3.722, "highest_filled_state_shares": {"O": 0.95, "Si": 0.0, "Hf": 0.05, "Ta": 0.0, "Y": 0.0}, "lowest_empty_state_shares": {"O": 0.39, "Si": 0.01, "Hf": 0.18, "Ta": 0.4, "Y": 0.02}, "threshold_shift_V": -0.379, "largest_force_left_eV_per_angstrom": 0.202, "dopants": {"Ta": {"effective_coordination_number": 5.2, "oxygen_bond_angstrom": 1.953, "share_of_its_oxygens_on_Si": 0.24, "share_of_its_oxygens_on_Hf": 0.57}, "Y": {"effective_coordination_number": 5.26, "oxygen_bond_angstrom": 2.272, "share_of_its_oxygens_on_Si": 0.42, "share_of_its_oxygens_on_Hf": 0.47}}, "Si_O_Si_bridges": 43, "oxygens_on_one_Si": 10, "O_O_bonds": 0}, "structure_from_the_learned_potentials": {"cell_angstrom": [10.5, 10.5, 29.0], "elements": "O O O O O O O O O Si O O Si Si O Si Si Si O O O O O O O Si O O O O O Si O O O O O O O O O O Si Si Si O Si O O O Si O O O Si Si O O Si Si Si O Si O Si Si O O Si O Si Si O Hf O O Hf Hf Hf O O Hf Hf O O O O Hf O O O O Hf Hf Hf Hf Hf O O O O Hf Hf O O O Hf O Hf O O O Hf Hf O O Hf O O Hf O Hf O O O Hf Hf O O O O O O Hf O O O O O O O O O O O O O O O O Ta O O O Ta Y Ta O O Y O Ta O O O Y O Y", "tags": "011011101101010001010010001001110010000111001101111111010001000001001111211122121221111211221111112221122222122211212222221212211111221222121111111111111111111111111111", "positions_angstrom": [[2.528, 2.356, 7.726], [3.458, 9.294, 13.674], [9.613, 0.726, 10.436], [9.384, 2.866, 5.453], [2.901, 3.138, 11.975], [1.217, 5.029, 11.704], [7.855, 0.85, 12.461], [5.701, 1.542, 8.111], [3.93, 1.838, 9.972], [2.149, 8.408, 9.637], [9.777, 0.232, 5.723], [1.464, 7.358, 10.716], [1.121, 2.605, 8.5], [9.284, 1.558, 11.802], [4.651, 5.591, 5.183], [5.046, 5.304, 8.338], [5.757, 1.38, 6.498], [10.025, 9.856, 9.71], [10.267, 6.33, 7.539], [10.387, 1.495, 12.971], [6.161, 8.542, 7.841], [0.676, 4.146, 8.343], [5.065, 7.424, 12.567], [8.3, 8.687, 6.171], [2.06, 7.514, 8.324], [2.782, 2.344, 6.107], [2.702, 0.626, 11.985], [6.246, 7.569, 5.398], [6.214, 5.723, 7.306], [9.431, 8.699, 10.687], [1.164, 9.696, 9.632], [0.358, 6.185, 11.004], [2.756, 3.814, 5.419], [6.211, 10.37, 6.024], [8.97, 3.07, 11.422], [10.495, 1.789, 7.658], [9.468, 9.701, 8.177], [2.093, 6.323, 6.014], [4.251, 1.66, 5.885], [3.721, 8.904, 9.569], [1.37, 2.15, 10.037], [7.583, 8.049, 12.511], [6.706, 8.83, 6.344], [8.045, 3.649, 6.04], [3.73, 0.358, 13.224], [6.376, 2.01, 10.64], [3.29, 5.213, 6.002], [5.236, 0.748, 12.739], [1.039, 3.649, 13.922], [4.764, 6.634, 9.186], [2.682, 1.907, 10.969], [5.423, 3.979, 9.193], [6.138, 8.511, 10.405], [9.782, 6.679, 12.158], [1.117, 7.121, 7.053], [6.46, 1.717, 12.23], [1.428, 1.684, 5.458], [7.371, 4.934, 5.211], [9.78, 4.975, 8.305], [2.054, 4.212, 12.82], [6.162, 5.963, 5.7], [6.855, 2.518, 6.063], [9.676, 9.382, 6.606], [8.59, 4.231, 7.479], [10.389, 1.69, 6.027], [5.18, 8.205, 9.147], [3.717, 4.89, 7.532], [0.492, 8.458, 6.361], [6.385, 7.432, 11.588], [9.773, 5.542, 9.892], [5.349, 2.374, 9.453], [9.183, 8.243, 12.242], [3.535, 9.25, 23.817], [1.875, 6.88, 19.713], [0.047, 0.475, 20.161], [1.293, 10.298, 17.888], [1.786, 2.85, 23.386], [1.786, 8.099, 23.384], [10.243, 4.171, 18.289], [7.037, 6.809, 23.753], [1.517, 5.634, 18.098], [3.535, 5.435, 22.286], [5.286, 8.098, 23.385], [8.714, 1.818, 14.939], [10.265, 3.441, 16.45], [6.04, 7.342, 18.004], [7.271, 5.702, 20.043], [0.039, 0.185, 22.286], [10.498, 5.543, 20.161], [8.813, 3.08, 19.06], [0.033, 4.0, 23.81], [5.284, 9.565, 21.997], [3.128, 4.095, 18.396], [4.638, 1.105, 16.343], [1.803, 1.053, 19.285], [8.454, 6.354, 15.938], [6.129, 5.356, 18.42], [5.212, 3.553, 19.103], [0.036, 6.811, 23.753], [3.537, 1.56, 23.759], [1.786, 4.314, 21.995], [1.379, 6.282, 16.15], [4.82, 8.829, 18.185], [8.788, 9.569, 21.993], [1.788, 1.587, 21.805], [8.789, 6.84, 21.799], [8.786, 2.848, 23.379], [0.037, 9.252, 23.811], [5.166, 1.591, 19.649], [7.033, 3.998, 23.806], [5.282, 1.586, 21.799], [7.037, 1.559, 23.75], [8.938, 6.878, 19.72], [8.776, 1.226, 19.577], [5.286, 6.837, 21.801], [3.52, 2.004, 18.02], [5.284, 2.848, 23.38], [8.785, 4.317, 21.992], [8.791, 1.589, 21.797], [0.035, 5.434, 22.284], [1.788, 6.836, 21.801], [7.036, 0.182, 22.284], [9.267, 6.002, 17.839], [3.536, 4.001, 23.812], [9.15, 0.382, 17.778], [7.035, 5.434, 22.284], [3.536, 0.183, 22.29], [0.752, 0.746, 15.465], [1.341, 3.031, 18.952], [0.266, 8.045, 19.305], [3.551, 0.46, 20.151], [6.179, 8.828, 14.812], [1.789, 9.563, 21.993], [8.787, 8.101, 23.381], [6.955, 0.712, 20.16], [3.536, 6.809, 23.756], [0.036, 1.559, 23.756], [5.283, 4.315, 21.99], [4.054, 9.506, 16.465], [7.036, 9.25, 23.81], [3.285, 8.134, 19.136], [10.233, 6.107, 15.208], [8.768, 8.475, 16.279], [3.244, 5.299, 20.035], [5.399, 6.18, 15.021], [8.451, 8.644, 18.967], [7.964, 5.156, 14.394], [6.751, 5.968, 11.118], [3.421, 1.026, 14.687], [6.579, 3.104, 13.057], [4.061, 4.858, 15.394], [0.823, 8.125, 16.704], [5.481, 0.267, 18.153], [7.21, 4.832, 16.889], [9.912, 9.145, 17.805], [8.071, 4.782, 12.238], [0.028, 2.265, 14.823], [4.888, 3.216, 15.666], [6.4, 1.056, 15.626], [8.038, 10.118, 14.709], [2.411, 4.383, 16.223], [4.728, 7.873, 14.338], [2.983, 7.161, 15.282], [3.22, 4.976, 13.669], [9.653, 9.131, 13.464], [2.033, 9.566, 15.622], [4.343, 5.369, 17.359], [7.116, 3.239, 15.238]]}, "structure_after_r2SCAN": {"cell_angstrom": [10.5, 10.5, 29.0], "elements": "O O O O O O O O O Si O O Si Si O Si Si Si O O O O O O O Si O O O O O Si O O O O O O O O O O Si Si Si O Si O O O Si O O O Si Si O O Si Si Si O Si O Si Si O O Si O Si Si O Hf O O Hf Hf Hf O O Hf Hf O O O O Hf O O O O Hf Hf Hf Hf Hf O O O O Hf Hf O O O Hf O Hf O O O Hf Hf O O Hf O O Hf O Hf O O O Hf Hf O O O O O O Hf O O O O O O O O O O O O O O O O Ta O O O Ta Y Ta O O Y O Ta O O O Y O Y", "tags": "011011101101010001010010001001110010000111001101111111010001000001001111211122121221111211221111112221122222122211212222221212211111221222121111111111111111111111111111", "positions_angstrom": [[2.528, 2.356, 7.726], [3.295, 9.033, 13.303], [9.634, 0.723, 10.361], [9.384, 2.866, 5.453], [2.537, 2.773, 12.154], [1.305, 4.946, 11.398], [7.911, 0.752, 12.364], [5.701, 1.542, 8.111], [3.917, 2.098, 10.011], [2.193, 8.41, 9.629], [9.777, 0.232, 5.723], [1.497, 7.381, 10.714], [1.121, 2.605, 8.5], [9.291, 1.541, 11.718], [4.651, 5.591, 5.183], [5.046, 5.304, 8.338], [5.757, 1.38, 6.498], [10.073, 9.844, 9.686], [10.267, 6.33, 7.539], [10.426, 1.528, 12.869], [6.161, 8.542, 7.841], [0.676, 4.146, 8.343], [5.244, 7.511, 12.601], [8.3, 8.687, 6.171], [2.06, 7.514, 8.324], [2.782, 2.344, 6.107], [2.786, 0.347, 11.593], [6.246, 7.569, 5.398], [6.214, 5.723, 7.306], [9.553, 8.724, 10.748], [1.203, 9.696, 9.558], [0.386, 6.188, 10.937], [2.756, 3.814, 5.419], [6.211, 10.37, 6.024], [8.95, 3.04, 11.327], [10.495, 1.789, 7.658], [9.468, 9.701, 8.177], [2.093, 6.323, 6.014], [4.251, 1.66, 5.885], [3.77, 8.883, 9.569], [1.328, 2.074, 9.99], [7.784, 8.268, 12.64], [6.706, 8.83, 6.344], [8.045, 3.649, 6.04], [3.742, 0.048, 12.867], [6.415, 1.88, 10.531], [3.29, 5.213, 6.002], [5.296, 0.418, 12.499], [0.73, 3.989, 13.752], [4.841, 6.625, 9.232], [2.628, 1.804, 10.899], [5.515, 4.004, 9.189], [6.222, 8.609, 10.426], [9.921, 6.684, 12.181], [1.117, 7.121, 7.053], [6.464, 1.511, 12.101], [1.428, 1.684, 5.458], [7.371, 4.934, 5.211], [9.78, 4.975, 8.305], [1.908, 4.151, 12.658], [6.162, 5.963, 5.7], [6.855, 2.518, 6.063], [9.676, 9.382, 6.606], [8.59, 4.231, 7.479], [10.389, 1.69, 6.027], [5.25, 8.205, 9.193], [3.717, 4.89, 7.532], [0.492, 8.458, 6.361], [6.569, 7.619, 11.671], [9.75, 5.586, 9.864], [5.372, 2.403, 9.43], [9.418, 8.265, 12.318], [3.21, 9.093, 23.451], [1.642, 6.716, 19.339], [-0.257, 0.28, 19.769], [0.99, 10.119, 17.511], [1.461, 2.692, 23.021], [1.462, 7.941, 23.018], [9.892, 4.093, 18.12], [6.713, 6.652, 23.387], [1.204, 5.489, 17.734], [3.21, 5.277, 21.92], [4.962, 7.94, 23.019], [8.704, 1.719, 14.841], [10.065, 3.655, 16.174], [5.902, 7.163, 17.658], [6.979, 5.564, 19.738], [-0.285, 0.027, 21.92], [10.15, 5.41, 19.806], [8.538, 2.767, 18.635], [-0.291, 3.842, 23.444], [4.96, 9.407, 21.631], [2.797, 3.91, 18.027], [4.349, 1.016, 15.99], [1.482, 0.921, 18.909], [7.971, 6.285, 15.757], [5.786, 5.166, 18.198], [4.873, 3.336, 18.765], [-0.288, 6.653, 23.387], [3.213, 1.402, 23.393], [1.462, 4.156, 21.629], [0.968, 5.996, 15.748], [4.538, 8.569, 17.678], [8.464, 9.411, 21.627], [1.464, 1.43, 21.439], [8.465, 6.682, 21.433], [8.461, 2.69, 23.014], [-0.288, 9.094, 23.445], [4.831, 1.376, 19.297], [6.709, 3.841, 23.44], [4.958, 1.428, 21.433], [6.713, 1.401, 23.384], [8.6, 6.849, 19.39], [8.448, 0.898, 19.127], [4.961, 6.679, 21.435], [3.178, 1.815, 17.655], [4.96, 2.691, 23.014], [8.461, 4.159, 21.626], [8.467, 1.431, 21.431], [-0.289, 5.276, 21.919], [1.464, 6.678, 21.435], [6.712, 0.025, 21.918], [8.902, 5.934, 17.578], [3.212, 3.844, 23.446], [8.915, 0.205, 17.278], [6.71, 5.276, 21.918], [3.212, 0.026, 21.924], [1.012, 1.108, 15.382], [1.017, 2.898, 18.631], [0.02, 7.852, 18.953], [3.191, 0.32, 19.801], [6.041, 8.679, 14.897], [1.464, 9.405, 21.627], [8.463, 7.943, 23.015], [6.606, 0.506, 19.761], [3.211, 6.651, 23.39], [-0.288, 1.402, 23.39], [4.959, 4.158, 21.624], [3.695, 9.133, 15.934], [6.712, 9.092, 23.444], [3.076, 7.947, 18.778], [9.729, 6.183, 14.964], [8.544, 8.367, 16.042], [2.935, 5.12, 19.69], [5.268, 6.099, 14.931], [8.277, 8.694, 18.75], [7.643, 4.963, 14.26], [7.016, 6.204, 11.135], [3.373, 0.804, 14.253], [6.464, 2.883, 12.945], [3.861, 4.783, 15.159], [0.651, 7.96, 16.287], [5.047, 0.015, 17.76], [6.918, 4.616, 16.742], [9.791, 8.978, 17.473], [7.936, 4.661, 12.181], [-0.046, 2.382, 14.685], [4.685, 3.088, 15.482], [6.197, 0.916, 15.431], [7.85, 10.027, 14.719], [2.221, 4.144, 15.925], [4.547, 7.799, 14.333], [2.745, 6.733, 14.979], [3.225, 4.79, 13.36], [10.068, 9.125, 13.515], [1.541, 9.5, 14.984], [4.024, 5.295, 17.136], [6.964, 3.046, 15.144]]}, "run_times": ["melt and quench of 2 cells with the learned potential PET-MAD, 64 runs (168 atoms): 2,266 to 6,217 s each on 4 vCPUs (AMD EPYC, Intel Xeon).", "r²SCAN relaxation, 128 runs (168 atoms): 132 to 744 s each on 16 vCPUs (AMD EPYC, Intel Xeon).", "HSE06 single point, 4 runs (168 atoms): 416 to 631 s each on 16 vCPUs (AMD EPYC)."]}